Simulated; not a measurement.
{"formula": "Ra2LuRuO6", "space_group": "Fm-3m", "property": "band gap", "method": {"name": "HSE06, without phonons or spin–orbit coupling", "program": "dft", "known_error": "In our one test on a magnet of a 4d or 5d metal HSE06's gap was about 2 eV wider than the measured one, and in 44 magnetic insulators of 3d metals it missed by 0.7 eV on average."}, "notes": ["Whether the gap is direct is judged in the zone of the magnetic cell, which is twice as large as the crystal's primitive cell and folds its bands.", "Spin–orbit coupling, which is left out, may change this gap.", "The remaining notes are on the crystal's structure and ground state.", "Nearly all the compounds of Ra from which the hull is built are copies of like elements' compounds, so a missing competing phase is likelier than usual.", "The magnetic orders were compared without spin–orbit coupling, which is strong on Ru, and can change which is lowest.", "r²SCAN can choose the wrong magnetic order, or give one to a crystal that really has none."], "values": {"band_gap_eV": 2.21, "gap_type": "indirect", "least_direct_gap_eV": 2.26, "band_gap_with_spin_orbit_eV": null}, "structure": {"cell": {"a": 8.373}, "sites": [["Ra", "8c", 0.25, 0.25, 0.25], ["Lu", "4a", 0, 0, 0], ["Ru", "4b", 0.5, 0.5, 0.5], ["O", "24e", 0.2639, 0, 0]], "relaxed_in": "r²SCAN", "starting_structure": "a guess, made by putting other elements into another crystal's structure, with its cell estimated from like compounds, by learned potentials and a fit to DFT's volumes"}, "ground_state": {"method": "r²SCAN", "program": "dft", "energy_above_hull_meV_per_atom": 0, "band_gap_eV": 0.95, "band_gap_with_spin_orbit_eV": 0.95, "magnetic_order": "antiferromagnetic"}, "notes_on_the_results": {"notes": ["HSE06 with spin–orbit coupling isn't set up here for magnets. The change that the coupling makes in r²SCAN would leave a gap of 2.21 eV, but what it does to this partly filled shell there needn't hold in HSE06."]}, "run_times": {"this_property": ["HSE06 single point with band energies (20 atoms, 18 k-points, bands at 4 k-points, spin-polarised): 31 s on 32 vCPUs (Intel Xeon)."]}}